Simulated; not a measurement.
{"formula": "CaCu2S2", "space_group": "P-3m1", "property": "point defect", "of": {"defect": "interstitial H"}, "method": {"name": "HSE06 supercell at one k-point, with the atoms held where r²SCAN left them after a search in PBEsol, and corrected for its size", "program": "VASP 6.6.1, with our DFT code for the band gap and the permittivities, and pydefect 0.10.1 for the correction", "known_error": "Hydrogen's levels were 0.09 eV from measured ones on average in eight semiconductors."}, "notes": ["Charges from +1 to −1 were calculated, in a supercell of 60 atoms whose images lie 10.1 Å apart. There, at one mean-value k-point, away from Γ, VASP relaxed eleven defect structures with PBEsol, and then, with r²SCAN, the best at each charge that the defect held. A relaxation stops, often at its first step in the second functional, once it is predicted to gain under 4 meV more in the first or 8 meV in the second, and that gain is counted. One that runs out of steps may have up to 50 meV left. The size correction (after Kumagai and Oba) uses a static permittivity of 12.3 to 13.0 by axis.", "Only its likeliest places were calculated, so a lower one may have been missed. Only the nearest neighbours are listed, so longer bonds may be left out.", "The remaining notes are on the crystal's structure and ground state.", "r²SCAN puts Cu's and Ag's filled d levels too high, so such a compound's gap is typically 0.6 to 1.1 eV too narrow, and can close."], "caution": "Some of these results are doubtful; see the notes after them.", "structure": {"cell": {"a": 3.894, "c": 6.506}, "sites": [["Ca", "1a", 0, 0, 0], ["Cu", "2d", "1/3", "2/3", 0.3744], ["S", "2d", "1/3", "2/3", 0.7412]], "relaxed_in": "r²SCAN", "starting_structure": "a measured one from the Crystallography Open Database"}, "values": {"host_band_gap_eV": 2.42, "stable_charges": [1, -1], "further_charges_may_be_stable": true, "transition_levels": [{"charges": "+1/-1", "above_valence_band_eV": 1.02, "below_conduction_band_eV": 1.4}]}, "ground_state": {"method": "r²SCAN", "program": "our DFT code", "energy_above_hull_meV_per_atom": 17, "magnetic_order": "none"}, "notes_on_the_results": {"notes": ["VASP then ran HSE06 on four of the defect's structures and on the perfect cell, with the atoms held. Those are the states that were stable in r²SCAN or might become so, and the hybrid hasn't tested any other charge. The valence-band top is the perfect cell's highest level, moved by r²SCAN's step from its k-point to the true top, and the gap of 2.4 eV is HSE06's by our DFT code.", "As the Fermi level rises through the gap, the defect's charge goes from +1 to −1. (+1/−1) lies 1.02 eV above the valence-band top and 1.40 eV below the conduction-band bottom. It takes more than one electron at once, but there the charge 0 lies 0.07 eV higher, so near that a negative U isn't shown.", "Counting from the valence-band top, the study from r²SCAN's energies, in the same gap, has (+1/0) at 0.95 eV; (0/−1) at 1.19 eV.", "At a charge of +1, it has 1 S at 1.42 Å, and one Cu atom has moved 0.8 Å away from it. At a charge of −1, it has 1 Cu at 1.71 Å and 3 Ca at 2.19 Å.", "HSE06 often makes so wide a gap too narrow, by a few tenths of an eV or, in the widest, by over 2 eV, so levels may lie further from one edge or both than is given, and one just inside the true gap may be missed.", "The remaining notes are on the crystal's structure and ground state.", "Only estimates put some other structures of this formula higher, so one may still be lower. They rest partly on a stored DFT result in our DFT code's r²SCAN+rVV10, shifted by a fit to the scale of our DFT code's r²SCAN, and partly on a structure that a learned potential relaxed, and DFT didn't."]}, "run_times": {"this_property": ["Our DFT code, r²SCAN single point (5 atoms, 144 k-points): 5 s on 4 vCPUs (AMD EPYC).", "Our DFT code, HSE06 single point with band energies (5 atoms, 144 k-points, bands at 2 k-points): 21 s on 16 vCPUs (AMD EPYC).", "Our DFT code, r²SCAN single point with band energies (5 atoms, 243 k-points, bands at 4 k-points): 5 s on 4 vCPUs (AMD EPYC).", "Our DFT code, r²SCAN DFPT Γ-point phonons, permittivity and Born charges with their ground state (5 atoms, 196 k-points, further k-points of its own for the field's response): 46 s on 4 vCPUs (AMD EPYC).", "pydefect, finite-size charge corrections, 16 runs: 2 to 3 s each on 4 vCPUs, summing to 40 s.", "Its runs, timed or not, include those on the perfect crystal, and the semilocal search for the defect's structures."]}}